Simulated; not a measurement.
{"formula": "K2SiO3", "space_group": "P2_1/c", "property": "relaxed structure and ground state", "method": {"name": "optB88-vdW", "program": "VASP 6.6.1", "in_general": "The crystal is relaxed with density functional theory in VASP, a plane-wave PAW code, using optB88-vdW, a nonlocal van der Waals functional, with spin. DFT starts from a learned potential's guess (PET-MAD or PET-OMat) where that lies near the starting structure, and from the starting structure too where the guess goes far. A few collinear magnetic orders are tried wherever a moment survives, and the relaxation keeps the starting symmetry unless such an order lowers it. All this is at 0 K, for perfectly ordered crystals, without zero-point energy, spin–orbit coupling or a Hubbard U. VASP gives the energies, forces and stresses, and our own optimiser moves the atoms and the cell, with the stress corrected for the finite cutoff."}, "structure": {"cell": {"a": 6.27, "b": 12.754, "c": 15.747, "beta": 107.49}, "sites": [["K", "4e", 0.0257, 0.1163, 0.4191], ["K", "4e", 0.1129, 0.1151, 0.8596], ["K", "4e", 0.1115, 0.6976, 0.3], ["K", "4e", 0.2711, 0.5851, 0.5285], ["K", "4e", 0.343, 0.5028, 0.7797], ["K", "4e", 0.4189, 0.6427, 0.9965], ["Si", "4e", 0.1742, 0.1161, 0.6364], ["Si", "4e", 0.2739, 0.1521, 0.1017], ["Si", "4e", 0.4737, 0.2472, 0.2875], ["O", "4e", 0.0613, 0.5821, 0.8501], ["O", "4e", 0.1009, 0.0629, 0.1139], ["O", "4e", 0.1299, 0.2336, 0.5836], ["O", "4e", 0.27, 0.7306, 0.6555], ["O", "4e", 0.2865, 0.0374, 0.5815], ["O", "4e", 0.3086, 0.1968, 0.3381], ["O", "4e", 0.3559, 0.1402, 0.7382], ["O", "4e", 0.3947, 0.1315, 0.0266], ["O", "4e", 0.4746, 0.1704, 0.2]], "relaxed_in": "optB88-vdW", "starting_structure": "a measured one from the Crystallography Open Database", "before_relaxation": {"space_group": "P2_1/c", "cell": {"a": 6.27, "b": 12.808, "c": 15.788, "beta": 107.47}, "sites": [["K", "4e", 0.0203, 0.1136, 0.4194], ["K", "4e", 0.1092, 0.1185, 0.8619], ["K", "4e", 0.1189, 0.6938, 0.3005], ["K", "4e", 0.2738, 0.5856, 0.5283], ["K", "4e", 0.3442, 0.5062, 0.7802], ["K", "4e", 0.4253, 0.645, 0.9961], ["Si", "4e", 0.1718, 0.1206, 0.6372], ["Si", "4e", 0.2729, 0.1506, 0.1034], ["Si", "4e", 0.467, 0.245, 0.2875], ["O", "4e", 0.0604, 0.5869, 0.8501], ["O", "4e", 0.1018, 0.0627, 0.1131], ["O", "4e", 0.1327, 0.2363, 0.5846], ["O", "4e", 0.28, 0.7324, 0.655], ["O", "4e", 0.2825, 0.0426, 0.5838], ["O", "4e", 0.3049, 0.1966, 0.3375], ["O", "4e", 0.3492, 0.1441, 0.7373], ["O", "4e", 0.3991, 0.1306, 0.0325], ["O", "4e", 0.4681, 0.1689, 0.2026]]}}, "values": {"volume_Å3_per_atom": 16.68, "density_g_per_cm3": 2.56, "formation_energy_eV_per_atom": -2.538, "band_gap_eV": 3.91, "least_direct_gap_eV": 3.92, "magnetic_order": "none"}, "measured": ["Measured at an unlisted temperature: a = 6.270 Å, b = 12.808 Å, c = 15.788 Å and β = 107.47° (Revue de Chimie Minerale 18, 593, 1981; COD 1530995). The relaxed volume is 0.7% smaller. In the measured cell, the relaxed fractional coordinates put every atom within 0.09 Å of its measured place."], "notes_on_the_results": {"notes": ["Relaxed K₂SiO₃: space group P2_1/c, 72 atoms in the primitive cell, 16.68 Å³ per atom, 2.56 g/cm³", "Neighbours: K1 has 6 O at 2.68 to 2.89 Å. K2 has 6 O (5 at 2.70 to 2.80 and 1 at 3.18 Å). K3 has 6 O at 2.62 to 2.96 Å [2 more O at 3.49 to 3.56 Å]. K4 has 5 O at 2.57 to 2.87 Å [1 more O at 3.48 Å]. K5 has 6 O at 2.56 to 2.79 Å [1 more O at 3.45 Å]. K6 has 7 O at 2.74 to 3.49 Å and 2 K at 3.35 and 3.45 Å [1 more O at 3.62 Å]. Si1, Si2 and Si3 have 4 O at 1.61 to 1.70 Å [SiO₄ tetrahedron, angles 103 to 118°]. O1, O5 and O6 have 1 Si at 1.61 to 1.62 Å and 5 K at 2.56 to 3.18 Å. O2 has 1 Si at 1.62 Å and 5 K (2 at 2.72, 2 at 2.73 and 1 at 2.77 Å). O3 has 2 Si at 1.69 and 1.70 Å (133° apart) and 4 K (2 at 2.84 to 2.89 and 2 at 3.48 to 3.49 Å). O4 has 1 Si at 1.61 Å and 5 K (4 at 2.71 to 2.89 and 1 at 3.34 Å). O7 and O9 have 2 Si at 1.69 Å (130 to 132° apart) and 2 K at 2.62 to 2.80 Å. O8 has 1 Si at 1.61 Å and 4 K at 2.57 to 3.17 Å. The shortest Si–Si distance is 3.07 Å and K–Si 3.23 Å.", "Formation energy: −2.538 eV per atom, from bcc K (space group Im-3m), Si (space group Fd-3m) and O₂ molecules.", "Magnetism: no moments survive from a start with parallel spins.", "Band gap (optB88-vdW): 3.91 eV, indirect, from the zone-boundary point k = (0, 0.5, 0.5) to Γ. The least direct gap is 3.92 eV, at Γ. Here k is in the reciprocal axes of the conventional cell."]}, "run_times": {"this_calculation": ["The learned potential PET-MAD, first guess at the structure, which DFT may not use (72 atoms): 20 s on 4 vCPUs (AMD EPYC).", "VASP, optB88-vdW single point, 2 runs (72 atoms): 10 min (4 k-points, spin-polarised, light settings) and 20 min (20 k-points) on 32 vCPUs.", "The learned potential PET-OMat, finite-difference Hessian to precondition DFT's relaxation (72 atoms): 24 s on 4 vCPUs (Intel Xeon).", "VASP, optB88-vdW relaxation (72 atoms, 4 k-points, 5 steps): 29 min on 32 vCPUs (Intel Xeon).", "VASP, optB88-vdW single point with band energies (72 atoms, 8 k-points, bands at 62 k-points): 58 min on 32 vCPUs (AMD EPYC).", "Together these used 62 vCPU-hours."]}}